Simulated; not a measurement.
{"material": "Nb(110) on BaO-ended BaTiO₃(001) (cubic perovskite structure)", "family": "metal films on oxides and halides", "design": {"metal": "Nb(110)", "substrate": "BaTiO3(001):BaO"}, "interface": "Nb(110) on BaO-ended BaTiO₃(001) (cubic perovskite structure)", "metal_structure": "bcc", "model": "A clean film on a clean face, at 0 K. It is strained to a common cell with at least six of its atoms to a layer, and never to a smaller one or a multiple of that, even where the two lattices match, so it usually meets the face at many different sites. The work of adhesion is the work to part them, or twice the metal's surface energy if that is less. The contact angle follows from it by the Young–Dupré equation.", "method": "r²SCAN+rVV10 with PAW at 450 eV, in the DFT code. The learned potential PET-MAD searched for the face's reconstruction and the film's placing, and DFT relaxed the lowest that it found, with the ceramic's lower half held and the film's outer layers rigid. There is no dipole correction. Each material's crystal and surface energy, and an insulator's band edges, were calculated once beforehand, and aren't among this design's timed runs.", "check_against_measurements": {"summary": "The work of adhesion was compared with published wetting, mostly read at second hand (Harding 1970, Ogino 1973, Li 1992, Gladkikh 2015, and others). Nearly all is of liquid drops, whose works were divided by 0.78, the median ratio of the liquids' measured tensions to the calculated surface energies. On 46 pairs, changes were 0.73 J/m² off, against 0.84 for predicting none, but changes of substrate alone were no better than predicting none, and Fe, Co and Ni on silica came out about 1 J/m² too low. So the least change is supported only for a change of metal. A single contact angle, fitted to all pairs, does better, at 0.60. Pairs that reacted in the laboratory were left out, though some are allowed here, such as Ti on MgO. The angle was not scored, and the height and the barrier are unchecked. Three pairs that were found later, on Y₂O₃ and BaTiO₃, were missed by 0.4 to 0.6 J/m², and leave those figures nearly as they are. Only 16 of the listed crystals were compared, so the rest are unchecked, as are films of Sb, Bi and compounds.", "properties": {"work of adhesion": {"bar": "missed, with an error in a change of 0.73 J/m² where at most 0.45 was allowed, and 73% of signs right where 80% were needed", "least_change_taken_as_resolved": "0.8 J/m²"}}, "failed": {"a work of adhesion's change between two substrates": "an error in a change of 0.68 J/m², against a bar of 0.45 and 0.60 for predicting no change"}}, "warnings": ["A barrier below about 1 eV may be no barrier at all, since r²SCAN's Fermi level stops near its own conduction edge, which lies up to 0.8 eV below HSE06's.", "There is no Hubbard U, and no spin unless the metal is a magnet, so electrons that pass to the oxide's cations are poorly described."], "caution": "Some of these results are doubtful; see the notes after them.", "work_of_adhesion_J_per_m2": 1.1, "work_to_part_J_per_m2": 1.1, "work_to_part_before_sides_relax_J_per_m2": 3.45, "work_to_part_by_PET_MAD_J_per_m2": 0.78, "given_back_as_sides_relax_J_per_m2": {"film": 0.88, "ceramic": 1.48}, "contact_angle_degrees": 124, "metal_surface_energy_J_per_m2": 2.48, "ceramic_surface_energy_mean_of_both_faces_J_per_m2": 1.28, "first_layer_above_highest_ceramic_atom_angstrom": 2.3, "first_layer_to_nearest_ceramic_atom": {"Nb–Ba": {"least_angstrom": 3.11, "mean_angstrom": 3.34, "film_atoms": 6, "film_atoms_near_the_least": 5, "near_means_within_angstrom": 0.35}, "Nb–O": {"least_angstrom": 1.97, "mean_angstrom": 2.82, "film_atoms": 6, "film_atoms_near_the_least": 3, "near_means_within_angstrom": 0.35}, "Nb–Ti": {"least_angstrom": 4.42, "mean_angstrom": 5.05, "film_atoms": 6, "film_atoms_near_the_least": 3, "near_means_within_angstrom": 0.35}}, "in_the_top_angstrom_of_a_cell_of_the_bare_face": "1 O and 1 Ba", "area_angstrom2": 47.6, "film_principal_strains": [0.0465, -0.0133], "angle_as_laid_between_film_shortest_in_plane_bond_and_face_shortest_repeat_degrees": 26.6, "k_mesh": [5, 3, 1], "electron_barrier_with_HSE06_edges_eV": -0.12, "ceramic_HSE06_gap_on_its_mesh_eV": 3.25, "barrier_range_over_the_middle_atoms_eV": 1.07, "barrier_definition": "The bulk's HSE06 conduction edge, lined up on the electrostatic potential at the slab's middle atoms, less the slab's r²SCAN+rVV10 Fermi level. The range is the span of those atoms' line-ups. That span is between single sites of a thin, relaxed slab, and isn't the mean's error. In 173 test designs the innermost atoms alone moved the mean by at most about 0.25 eV.", "bulk_HSE06_and_r2SCAN_edges_seconds_on_16_CPUs": 14, "structure_relaxed_by_PET_MAD": {"cell_angstrom": [[3.982, 3.982, 0.0], [-7.965, 3.982, 0.0], [0.0, 0.0, 30.744]], "elements": ["Ba", "Ba", "Ba", "O", "O", "O", "Ti", "Ti", "Ti", "O", "O", "O", "O", "O", "O", "Ba", "Ba", "Ba", "O", "O", "O", "Ti", "Ti", "Ti", "O", "O", "O", "O", "O", "O", "Ba", "Ba", "Ba", "O", "O", "O", "Ti", "Ti", "Ti", "O", "O", "O", "O", "O", "O", "Nb", "Nb", "Nb", "Nb", "Nb", "Nb", "Nb", "Nb", "Nb", "Nb", "Nb", "Nb", "Nb", "Nb", "Nb", "Nb", "Nb", "Nb", "Nb", "Nb", "Nb", "Nb", "Nb", "Nb"], "positions_angstrom": [[-3.981, 3.984, 15.419], [-4.041, 7.9, 15.408], [0.06, 4.049, 15.412], [-1.883, 2.097, 15.818], [-1.99, 5.977, 15.812], [1.885, 1.884, 15.826], [-1.97, 2.019, 13.465], [-1.994, 5.974, 13.48], [-6.002, 5.946, 13.462], [-3.966, 2.019, 13.587], [-3.99, 5.948, 13.586], [0.004, 1.992, 13.571], [-1.962, 3.992, 13.578], [-5.995, 3.976, 13.578], [1.994, 3.983, 13.585], [-3.983, 3.983, 11.474], [-0.007, -0.008, 11.473], [0.005, 3.992, 11.473], [-1.985, 1.998, 11.579], [-1.99, 5.974, 11.585], [1.986, 1.985, 11.579], [-1.991, 1.991, 9.522], [-1.991, 5.974, 9.522], [1.991, 1.991, 9.522], [-3.982, 1.991, 9.522], [-3.982, 5.974, 9.522], [-0.0, 1.991, 9.522], [-1.991, 3.982, 9.522], [-5.974, 3.982, 9.522], [1.991, 3.982, 9.522], [-3.973, 3.991, 7.445], [-7.955, 3.991, 7.445], [0.009, 3.991, 7.445], [-2.004, 1.978, 7.501], [-2.004, 5.961, 7.501], [-5.986, 5.961, 7.501], [-1.915, 2.065, 5.63], [-1.915, 6.048, 5.63], [-5.898, 6.048, 5.63], [-0.102, 5.91, 5.5], [-4.084, 5.91, 5.5], [-0.102, 1.928, 5.5], [-2.054, 3.88, 5.5], [-6.037, 3.88, 5.5], [1.928, 3.88, 5.5], [-1.991, 5.978, 17.827], [0.343, 4.374, 18.549], [-4.324, 7.574, 18.549], [0.009, 7.962, 18.513], [2.27, 6.228, 17.797], [-2.267, 9.697, 17.8], [-2.278, 7.67, 20.542], [0.281, 6.258, 20.581], [2.922, 5.022, 20.617], [-4.273, 5.682, 20.58], [-1.708, 4.27, 20.542], [1.051, 2.935, 20.618], [-1.998, 5.968, 22.913], [0.657, 4.64, 22.913], [-4.653, 7.296, 22.913], [-0.006, 7.959, 22.913], [2.648, 6.632, 22.913], [-2.661, 9.287, 22.913], [-2.33, 7.627, 25.244], [0.325, 6.3, 25.244], [2.98, 4.972, 25.244], [-4.321, 5.636, 25.244], [-1.666, 4.309, 25.244], [0.989, 2.981, 25.244]]}, "structure_relaxed_by_DFT": {"cell_angstrom": [[3.982, 3.982, 0.0], [-7.965, 3.982, 0.0], [0.0, 0.0, 30.744]], "elements": ["Ba", "Ba", "Ba", "O", "O", "O", "Ti", "Ti", "Ti", "O", "O", "O", "O", "O", "O", "Ba", "Ba", "Ba", "O", "O", "O", "Ti", "Ti", "Ti", "O", "O", "O", "O", "O", "O", "Ba", "Ba", "Ba", "O", "O", "O", "Ti", "Ti", "Ti", "O", "O", "O", "O", "O", "O", "Nb", "Nb", "Nb", "Nb", "Nb", "Nb", "Nb", "Nb", "Nb", "Nb", "Nb", "Nb", "Nb", "Nb", "Nb", "Nb", "Nb", "Nb", "Nb", "Nb", "Nb", "Nb", "Nb", "Nb"], "positions_angstrom": [[-3.98, 3.982, 15.448], [-4.058, 7.887, 15.416], [0.082, 4.065, 15.416], [-1.835, 2.145, 15.909], [-1.99, 5.973, 15.881], [1.846, 1.845, 15.901], [-1.959, 2.026, 13.429], [-1.989, 5.974, 13.448], [-5.998, 5.94, 13.433], [-3.967, 2.028, 13.586], [-3.995, 5.939, 13.586], [0.001, 1.993, 13.565], [-1.96, 3.994, 13.576], [-6.002, 3.973, 13.576], [1.994, 3.984, 13.58], [-3.982, 3.983, 11.47], [-0.007, -0.01, 11.468], [0.009, 3.994, 11.468], [-1.984, 2.001, 11.567], [-1.99, 5.974, 11.574], [1.986, 1.983, 11.567], [-1.991, 1.991, 9.522], [-1.991, 5.974, 9.522], [1.991, 1.991, 9.522], [-3.982, 1.991, 9.522], [-3.982, 5.974, 9.522], [0.0, 1.991, 9.522], [-1.991, 3.982, 9.522], [-5.974, 3.982, 9.522], [1.991, 3.982, 9.522], [-3.973, 3.991, 7.445], [-7.955, 3.991, 7.445], [0.009, 3.991, 7.445], [-2.004, 1.978, 7.501], [-2.004, 5.961, 7.501], [-5.986, 5.961, 7.501], [-1.915, 2.065, 5.63], [-1.915, 6.048, 5.63], [-5.898, 6.048, 5.63], [-0.102, 5.91, 5.5], [-4.084, 5.91, 5.5], [-0.102, 1.928, 5.5], [-2.054, 3.88, 5.5], [-6.037, 3.88, 5.5], [1.928, 3.88, 5.5], [-1.993, 5.967, 17.866], [0.454, 4.419, 18.549], [-4.421, 7.528, 18.554], [-0.009, 7.964, 18.558], [2.358, 6.316, 17.858], [-2.347, 9.623, 17.852], [-2.307, 7.669, 20.513], [0.301, 6.272, 20.582], [2.943, 5.008, 20.6], [-4.294, 5.665, 20.583], [-1.684, 4.269, 20.511], [1.024, 2.944, 20.592], [-1.998, 5.968, 22.852], [0.657, 4.641, 22.852], [-4.652, 7.296, 22.852], [-0.006, 7.96, 22.852], [2.649, 6.632, 22.852], [-2.661, 9.287, 22.852], [-2.33, 7.628, 25.182], [0.326, 6.3, 25.182], [2.98, 4.973, 25.182], [-4.321, 5.636, 25.182], [-1.666, 4.309, 25.182], [0.989, 2.982, 25.182]]}, "notes_on_the_results": {"known_limit": "The size of a negative barrier is unsure. Such a value says only that this method finds no barrier, with r²SCAN+rVV10's Fermi level above even HSE06's bulk conduction edge. Electrons can then enter the ceramic and bend its bands over 1 to 3 nm, so the value depends on the depth at which it's read, which here is the middle of a thin slab. On TiO₂ and titanates, and less so on NaTaO₃ and WO₃, a negative value may come more from the line-up than from bending, as it depends on which atoms place the edge. Which atoms place the edge correctly wasn't established.", "warnings": ["This interface has reacted: the film has pulled 2 O out of place, breaking each one's shortest bond to the ceramic. So these works are not those of an intact interface.", "The ceramic's top, from which the height is taken, is at its highest O, and 0.48 Å above the bare face's. Of the atoms in its outer 1 Å, 3 of 3 O have risen by 0.45 to 0.48 Å. The rest have kept their heights within 0.1 Å."]}, "run_times": ["search of a film's placings with PET-MAD (69 atoms): 72 s on 16 vCPUs (AMD EPYC).", "r²SCAN+rVV10 relaxation of a slab, 5 runs (24 to 69 atoms): 31 to 533 s each on 16 vCPUs (AMD EPYC, Intel Xeon).", "r²SCAN+rVV10 levels of a slab (69 atoms): 78 s on 16 vCPUs (Intel Xeon)."]}